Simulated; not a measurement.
{"material": "amorphous Sr₀.₇Ga₀.₃O₁.₁₅ on GaN", "family": "amorphous insulators on GaN and silicon carbide", "design": {"channel": "GaN", "host": "Sr", "guest": "Ga", "share": 0.3, "nitrogen": 0}, "what": "one periodic stack of amorphous Sr₀.₇Ga₀.₃O₁.₁₅ and GaN(0001), with two interfaces", "formula": "Ga136Sr37H18N120O70", "method": "Quenched from the melt with the learned potential PET-MAD, and partly relaxed in r²SCAN with the channel's inner planes held. The barriers use this stack's line-up, HSE06 edges for the channel, and dielectric-dependent PBE0 edges for the vibrating glass. The channel is two mirrored halves, whose backs are capped with hydrogen and face each other across a gap.", "check_against_measurements": {"summary": "Barriers for holes were compared with 18 photoemission values from three groups, mostly of simple oxides on GaN. A change of insulator within one group's values was 0.63 eV off, against 1.03 eV for predicting no change, but among the metal oxides alone it was hardly better than predicting no change. Barriers for electrons failed the same check (1.6 eV off, no better than no change), and oxynitrides, the interface's own dipole and the other properties are unchecked.", "properties": {"barrier for holes": {"bar": "missed, with an error in a change of 0.63 eV, where 0.5 was allowed and predicting no change gives 1.03", "least_change_taken_as_resolved": "0.65 eV"}}, "failed": {"barrier for electrons": "an error in a change of 1.63 eV, against a bar of 0.50 and 1.60 for predicting no change"}}, "known_limit": "Against 12 measured cases on GaN and SiC, ten of this method's conduction edges were within about 0.8 eV, as often high as low. MgO's was about 3 eV too low, and that of an oxide of Al and Ti 1.5 eV too high. So a change in the barrier for electrons between insulators was no better than predicting none.", "caveats": ["By our own rule, a cell is partly crystallised if its cations' strongest Bragg peak is over half a perfect crystal's. Glassy ones have 0.15 to 0.4 of it, and some lie between.", "The hybrid's gaps of these glasses can miss those of real films by about 2 eV either way. Silica's is 9.9 eV against a measured 8.9 (Afanas'ev and Stesmans, 2000), and MgO's barriers on GaN are 2.3 eV for holes and 0.1 for electrons, against a measured 1.2 and 2.8 (Supardan and colleagues, 2019)."], "quench_ps": 13.8, "partly_crystallised": false, "strongest_bragg_peak_of_the_cations": 0.21, "barriers_ev": {"electrons": 1.683, "holes": 0.161}, "r2scan_gap_at_one_k_point_ev": 1.36, "largest_force_left_ev_angstrom": 0.062, "structure_from_learned_potential": {"lattice_angstrom": [[9.567, 5.524, 0.0], [-9.567, 5.524, 0.0], [0.0, 0.0, 51.443]], "sites_fractional": [["Ga", 0.99, 0.4805, 0.5437], ["Ga", 0.1668, 0.8341, 0.5474], ["Ga", 0.9849, 0.9945, 0.5467], ["Ga", 0.1818, 0.3331, 0.5446], ["Ga", 0.3289, 0.6666, 0.5485], ["Ga", 0.3338, 0.1677, 0.5483], ["Ga", 0.5135, 0.5277, 0.545], ["Ga", 0.6583, 0.8234, 0.5449], ["Ga", 0.5068, 0.0058, 0.5452], ["Ga", 0.6633, 0.3553, 0.5488], ["Ga", 0.8402, 0.6678, 0.5365], ["Ga", 0.8397, 0.1907, 0.5452], ["N", 0.1572, 0.661, 0.5349], ["N", 0.3351, 0.0014, 0.534], ["N", 0.1625, 0.1552, 0.5339], ["N", 0.3397, 0.5095, 0.5328], ["N", 0.4956, 0.8329, 0.5334], ["N", 0.4936, 0.3427, 0.5347], ["N", 0.6795, 0.674, 0.5291], ["N", 0.8215, 0.0057, 0.5345], ["N", 0.6668, 0.1825, 0.5344], ["N", 0.8342, 0.4983, 0.5318], ["N", 0.0043, 0.8379, 0.5328], ["N", 0.0155, 0.3323, 0.5304], ["Ga", 0.1663, 0.6663, 0.496], ["Ga", 0.3337, 0.0008, 0.4958], ["Ga", 0.1667, 0.165, 0.4957], ["Ga", 0.3337, 0.5016, 0.4951], ["Ga", 0.4985, 0.8328, 0.4954], ["Ga", 0.4986, 0.3339, 0.4961], ["Ga", 0.6659, 0.667, 0.4923], ["Ga", 0.8316, 0.001, 0.4957], ["Ga", 0.6663, 0.1687, 0.4957], ["Ga", 0.8328, 0.4969, 0.4936], ["Ga", 0.0037, 0.8368, 0.4942], ["Ga", 0.0022, 0.3326, 0.4937], ["N", 0.0, 0.5, 0.4825], ["N", 0.1667, 0.8333, 0.4825], ["N", 0.0, 0.0, 0.4825], ["N", 0.1667, 0.3333, 0.4825], ["N", 0.3333, 0.6667, 0.4825], ["N", 0.3333, 0.1667, 0.4825], ["N", 0.5, 0.5, 0.4825], ["N", 0.6667, 0.8333, 0.4825], ["N", 0.5, 0.0, 0.4825], ["N", 0.6667, 0.3333, 0.4825], ["N", 0.8333, 0.6667, 0.4825], ["N", 0.8333, 0.1667, 0.4825], ["Ga", 0.0, 0.5, 0.4444], ["Ga", 0.1667, 0.8333, 0.4444], ["Ga", 0.0, 0.0, 0.4444], ["Ga", 0.1667, 0.3333, 0.4444], ["Ga", 0.3333, 0.6667, 0.4444], ["Ga", 0.3333, 0.1667, 0.4444], ["Ga", 0.5, 0.5, 0.4444], ["Ga", 0.6667, 0.8333, 0.4444], ["Ga", 0.5, 0.0, 0.4444], ["Ga", 0.6667, 0.3333, 0.4444], ["Ga", 0.8333, 0.6667, 0.4444], ["Ga", 0.8333, 0.1667, 0.4444], ["N", 0.1667, 0.6667, 0.432], ["N", 0.3333, 1.0, 0.432], ["N", 0.1667, 0.1667, 0.432], ["N", 0.3333, 0.5, 0.432], ["N", 0.5, 0.8333, 0.432], ["N", 0.5, 0.3333, 0.432], ["N", 0.6667, 0.6667, 0.432], ["N", 0.8333, 1.0, 0.432], ["N", 0.6667, 0.1667, 0.432], ["N", 0.8333, 0.5, 0.432], ["N", 0.0, 0.8333, 0.432], ["N", 1.0, 0.3333, 0.432], ["Ga", 0.1667, 0.6667, 0.394], ["Ga", 0.3333, 1.0, 0.394], ["Ga", 0.1667, 0.1667, 0.394], ["Ga", 0.3333, 0.5, 0.394], ["Ga", 0.5, 0.8333, 0.394], ["Ga", 0.5, 0.3333, 0.394], ["Ga", 0.6667, 0.6667, 0.394], ["Ga", 0.8333, 1.0, 0.394], ["Ga", 0.6667, 0.1667, 0.394], ["Ga", 0.8333, 0.5, 0.394], ["Ga", 0.0, 0.8333, 0.394], ["Ga", 1.0, 0.3333, 0.394], ["N", 0.0, 0.5, 0.3815], ["N", 0.1667, 0.8333, 0.3815], ["N", 0.0, 0.0, 0.3815], ["N", 0.1667, 0.3333, 0.3815], ["N", 0.3333, 0.6667, 0.3815], ["N", 0.3333, 0.1667, 0.3815], ["N", 0.5, 0.5, 0.3815], ["N", 0.6667, 0.8333, 0.3815], ["N", 0.5, 0.0, 0.3815], ["N", 0.6667, 0.3333, 0.3815], ["N", 0.8333, 0.6667, 0.3815], ["N", 0.8333, 0.1667, 0.3815], ["Ga", 0.0, 0.5, 0.3435], ["Ga", 0.1667, 0.8333, 0.3435], ["Ga", 0.0, 0.0, 0.3435], ["Ga", 0.1667, 0.3333, 0.3435], ["Ga", 0.3333, 0.6667, 0.3435], ["Ga", 0.3333, 0.1667, 0.3435], ["Ga", 0.5, 0.5, 0.3435], ["Ga", 0.6667, 0.8333, 0.3435], ["Ga", 0.5, 0.0, 0.3435], ["Ga", 0.6667, 0.3333, 0.3435], ["Ga", 0.8333, 0.6667, 0.3435], ["Ga", 0.8333, 0.1667, 0.3435], ["N", 0.1667, 0.6667, 0.331], ["N", 0.3333, 1.0, 0.331], ["N", 0.1667, 0.1667, 0.331], ["N", 0.3333, 0.5, 0.331], ["N", 0.5, 0.8333, 0.331], ["N", 0.5, 0.3333, 0.331], ["N", 0.6667, 0.6667, 0.331], ["N", 0.8333, 1.0, 0.331], ["N", 0.6667, 0.1667, 0.331], ["N", 0.8333, 0.5, 0.331], ["N", 0.0, 0.8333, 0.331], ["N", 1.0, 0.3333, 0.331], ["H", 0.3333, 1.0, 0.3112], ["H", 0.1667, 0.1667, 0.3112], ["H", 0.3333, 0.5, 0.3112], ["H", 0.5, 0.8333, 0.3112], ["H", 0.6667, 0.6667, 0.3112], ["H", 0.6667, 0.1667, 0.3112], ["H", 0.8333, 0.5, 0.3112], ["H", 0.0, 0.8333, 0.3112], ["H", 1.0, 0.3333, 0.3112], ["Ga", 0.0084, 0.519, 0.0002], ["Ga", 0.1506, 0.8122, 0.0023], ["Ga", 0.0032, 0.0018, 0.0012], ["Ga", 0.1615, 0.3291, 0.999], ["Ga", 0.3403, 0.6668, 0.0021], ["Ga", 0.3293, 0.1611, 0.9988], ["Ga", 0.4988, 0.4952, 0.0012], ["Ga", 0.6766, 0.8383, 0.9982], ["Ga", 0.497, 0.9917, 0.995], ["Ga", 0.6661, 0.3323, 0.0005], ["Ga", 0.8364, 0.6651, 0.006], ["Ga", 0.8335, 0.1674, 0.9984], ["N", 0.1771, 0.6658, 0.0155], ["N", 0.3252, 0.9885, 0.0098], ["N", 0.1686, 0.1682, 0.0128], ["N", 0.3327, 0.4949, 0.0128], ["N", 0.5087, 0.8351, 0.0117], ["N", 0.4976, 0.3281, 0.0127], ["N", 0.6674, 0.6653, 0.0117], ["N", 0.8369, 0.0036, 0.0129], ["N", 0.6619, 0.1619, 0.0106], ["N", 0.8331, 0.4971, 0.0136], ["N", 0.9983, 0.8333, 0.0143], ["N", 0.9982, 0.3408, 0.0106], ["Ga", 0.168, 0.6662, 0.0521], ["Ga", 0.3336, 0.9989, 0.0492], ["Ga", 0.1678, 0.1677, 0.0504], ["Ga", 0.3324, 0.4988, 0.0506], ["Ga", 0.5018, 0.8349, 0.0498], ["Ga", 0.4993, 0.3322, 0.0505], ["Ga", 0.6653, 0.6672, 0.0508], ["Ga", 0.8334, 0.0006, 0.0503], ["Ga", 0.6657, 0.1648, 0.0493], ["Ga", 0.8332, 0.4979, 0.0516], ["Ga", 0.0011, 0.8351, 0.0521], ["Ga", 0.9997, 0.3341, 0.0495], ["N", 0.0, 0.5, 0.0629], ["N", 0.1667, 0.8333, 0.0629], ["N", 0.0, 0.0, 0.0629], ["N", 0.1667, 0.3333, 0.0629], ["N", 0.3333, 0.6667, 0.0629], ["N", 0.3333, 0.1667, 0.0629], ["N", 0.5, 0.5, 0.0629], ["N", 0.6667, 0.8333, 0.0629], ["N", 0.5, 0.0, 0.0629], ["N", 0.6667, 0.3333, 0.0629], ["N", 0.8333, 0.6667, 0.0629], ["N", 0.8333, 0.1667, 0.0629], ["Ga", 0.0, 0.5, 0.101], ["Ga", 0.1667, 0.8333, 0.101], ["Ga", 0.0, 0.0, 0.101], ["Ga", 0.1667, 0.3333, 0.101], ["Ga", 0.3333, 0.6667, 0.101], ["Ga", 0.3333, 0.1667, 0.101], ["Ga", 0.5, 0.5, 0.101], ["Ga", 0.6667, 0.8333, 0.101], ["Ga", 0.5, 0.0, 0.101], ["Ga", 0.6667, 0.3333, 0.101], ["Ga", 0.8333, 0.6667, 0.101], ["Ga", 0.8333, 0.1667, 0.101], ["N", 0.1667, 0.6667, 0.1134], ["N", 0.3333, 1.0, 0.1134], ["N", 0.1667, 0.1667, 0.1134], ["N", 0.3333, 0.5, 0.1134], ["N", 0.5, 0.8333, 0.1134], ["N", 0.5, 0.3333, 0.1134], ["N", 0.6667, 0.6667, 0.1134], ["N", 0.8333, 1.0, 0.1134], ["N", 0.6667, 0.1667, 0.1134], ["N", 0.8333, 0.5, 0.1134], ["N", 0.0, 0.8333, 0.1134], ["N", 1.0, 0.3333, 0.1134], ["Ga", 0.1667, 0.6667, 0.1515], ["Ga", 0.3333, 1.0, 0.1515], ["Ga", 0.1667, 0.1667, 0.1515], ["Ga", 0.3333, 0.5, 0.1515], ["Ga", 0.5, 0.8333, 0.1515], ["Ga", 0.5, 0.3333, 0.1515], ["Ga", 0.6667, 0.6667, 0.1515], ["Ga", 0.8333, 1.0, 0.1515], ["Ga", 0.6667, 0.1667, 0.1515], ["Ga", 0.8333, 0.5, 0.1515], ["Ga", 0.0, 0.8333, 0.1515], ["Ga", 1.0, 0.3333, 0.1515], ["N", 0.0, 0.5, 0.1639], ["N", 0.1667, 0.8333, 0.1639], ["N", 0.0, 0.0, 0.1639], ["N", 0.1667, 0.3333, 0.1639], ["N", 0.3333, 0.6667, 0.1639], ["N", 0.3333, 0.1667, 0.1639], ["N", 0.5, 0.5, 0.1639], ["N", 0.6667, 0.8333, 0.1639], ["N", 0.5, 0.0, 0.1639], ["N", 0.6667, 0.3333, 0.1639], ["N", 0.8333, 0.6667, 0.1639], ["N", 0.8333, 0.1667, 0.1639], ["Ga", 0.0, 0.5, 0.2019], ["Ga", 0.1667, 0.8333, 0.2019], ["Ga", 0.0, 0.0, 0.2019], ["Ga", 0.1667, 0.3333, 0.2019], ["Ga", 0.3333, 0.6667, 0.2019], ["Ga", 0.3333, 0.1667, 0.2019], ["Ga", 0.5, 0.5, 0.2019], ["Ga", 0.6667, 0.8333, 0.2019], ["Ga", 0.5, 0.0, 0.2019], ["Ga", 0.6667, 0.3333, 0.2019], ["Ga", 0.8333, 0.6667, 0.2019], ["Ga", 0.8333, 0.1667, 0.2019], ["N", 0.1667, 0.6667, 0.2144], ["N", 0.3333, 1.0, 0.2144], ["N", 0.1667, 0.1667, 0.2144], ["N", 0.3333, 0.5, 0.2144], ["N", 0.5, 0.8333, 0.2144], ["N", 0.5, 0.3333, 0.2144], ["N", 0.6667, 0.6667, 0.2144], ["N", 0.8333, 1.0, 0.2144], ["N", 0.6667, 0.1667, 0.2144], ["N", 0.8333, 0.5, 0.2144], ["N", 0.0, 0.8333, 0.2144], ["N", 1.0, 0.3333, 0.2144], ["H", 0.3333, 1.0, 0.2342], ["H", 0.1667, 0.1667, 0.2342], ["H", 0.3333, 0.5, 0.2342], ["H", 0.5, 0.8333, 0.2342], ["H", 0.6667, 0.6667, 0.2342], ["H", 0.6667, 0.1667, 0.2342], ["H", 0.8333, 0.5, 0.2342], ["H", 0.0, 0.8333, 0.2342], ["H", 1.0, 0.3333, 0.2342], ["Ga", 0.5001, 0.3336, 0.9518], ["Ga", 0.6866, 0.5533, 0.8434], ["O", 0.5873, 0.1495, 0.8864], ["O", 0.3967, 0.7536, 0.7028], ["O", 0.32, 0.9656, 0.9044], ["O", 0.0423, 0.921, 0.6996], ["O", 0.6091, 0.2216, 0.7755], ["O", 0.9678, 0.4976, 0.6283], ["Sr", 0.7817, 0.3842, 0.8755], ["O", 0.0664, 0.3374, 0.7488], ["Sr", 0.4766, 0.91, 0.8687], ["Sr", 0.6776, 0.1873, 0.9346], ["O", 0.3293, 0.5317, 0.9202], ["O", 0.886, 0.3962, 0.9172], ["O", 0.3052, 0.4197, 0.7879], ["O", 0.6419, 0.8399, 0.79], ["O", 0.9332, 0.0556, 0.9169], ["O", 0.6726, 0.3686, 0.9653], ["O", 0.5757, 0.6852, 0.5724], ["Sr", 0.4781, 0.3437, 0.8038], ["O", 0.4074, 0.3614, 0.6527], ["Ga", 0.1356, 0.7277, 0.7616], ["O", 0.7589, 0.5981, 0.8766], ["O", 0.6076, 0.0169, 0.8272], ["Sr", 0.0323, 0.1359, 0.7148], ["O", 0.9268, 0.7947, 0.6432], ["Sr", 0.418, 0.1392, 0.6568], ["O", 0.7172, 0.845, 0.963], ["O", 0.7095, 0.4516, 0.7025], ["Sr", 0.4949, 0.7229, 0.7445], ["Sr", 0.4254, 0.4749, 0.884], ["O", 0.3517, 0.155, 0.5852], ["O", 0.3004, 0.6554, 0.5837], ["O", 0.1234, 0.2982, 0.6305], ["Sr", 0.4286, 0.0082, 0.7949], ["O", 0.0351, 0.6654, 0.9748], ["Ga", 0.3515, 0.9895, 0.5945], ["O", 0.6743, 0.5537, 0.7646], ["Sr", 0.935, 0.2835, 0.661], ["Sr", 0.2467, 0.7962, 0.943], ["O", 0.3771, 0.4894, 0.7302], ["O", 0.5398, 0.3235, 0.9181], ["O", 0.2568, 0.6506, 0.8287], ["O", 0.4862, 0.9673, 0.9598], ["Sr", 0.1638, 0.5413, 0.7186], ["O", 0.1667, 0.6912, 0.8766], ["O", 0.6655, 0.4491, 0.5803], ["Ga", 0.1405, 0.8327, 0.8898], ["O", 0.8029, 0.2265, 0.7015], ["O", 0.8776, 0.9996, 0.8403], ["O", 0.1603, 0.3456, 0.6853], ["Sr", 0.0341, 0.7102, 0.8342], ["O", 0.8361, 0.1498, 0.963], ["Sr", 0.1305, 0.0427, 0.78], ["Sr", 0.7057, 0.5807, 0.6631], ["O", 0.293, 0.1101, 0.8139], ["Sr", 0.6684, 0.929, 0.692], ["Ga", 0.8236, 0.6662, 0.7848], ["Ga", 0.6755, 0.2789, 0.6909], ["O", 0.3309, 0.6536, 0.9665], ["O", 0.1694, 0.0844, 0.6525], ["Ga", 0.7487, 0.9834, 0.8174], ["O", 0.3028, 0.2085, 0.8868], ["O", 0.9718, 0.4533, 0.8394], ["O", 0.6755, 0.2728, 0.654], ["Sr", 0.4509, 0.6453, 0.8112], ["Sr", 0.1136, 0.4735, 0.7946], ["O", 0.4901, 0.1508, 0.7017], ["Sr", 0.1572, 0.061, 0.9281], ["Sr", 0.2623, 0.9326, 0.7162], ["O", 0.4852, 0.4874, 0.9643], ["O", 0.0136, 0.9958, 0.9664], ["Sr", 0.7945, 0.2131, 0.7482], ["O", 0.1763, 0.4013, 0.8704], ["O", 0.5803, 0.6547, 0.6292], ["Sr", 0.5313, 0.7784, 0.9334], ["Ga", 0.4347, 0.1627, 0.8952], ["O", 0.8098, 0.6852, 0.8199], ["Sr", 0.7605, 0.2671, 0.8143], ["Ga", 0.9912, 0.9453, 0.6666], ["Sr", 0.7811, 0.7301, 0.6018], ["O", 0.5154, 0.0042, 0.5812], ["O", 0.9252, 0.9467, 0.5802], ["Ga", 0.7956, 0.9379, 0.7686], ["O", 0.3464, 0.1739, 0.9631], ["O", 0.8914, 0.3387, 0.572], ["Ga", 0.214, 0.2726, 0.658], ["O", 0.9881, 0.6438, 0.7856], ["O", 0.068, 0.688, 0.7281], ["Sr", 0.8236, 0.8586, 0.8794], ["O", 0.0495, 0.7969, 0.9212], ["Sr", 0.1185, 0.1083, 0.605], ["O", 0.0702, 0.8992, 0.8655], ["O", 0.3566, 0.9345, 0.628], ["Sr", 0.8564, 0.5749, 0.9341], ["O", 0.2616, 0.6617, 0.7648], ["O", 0.8559, 0.1047, 0.7883], ["Sr", 0.5216, 0.3486, 0.736], ["Sr", 0.4369, 0.4344, 0.6061], ["Sr", 0.147, 0.1329, 0.8497], ["Ga", 0.1489, 0.5364, 0.8563], ["Sr", 0.4949, 0.8016, 0.6081], ["O", 0.6614, 0.3799, 0.8343], ["Sr", 0.7487, 0.3347, 0.6097], ["O", 0.8972, 0.0437, 0.6705], ["O", 0.6639, 0.7063, 0.6955], ["Sr", 0.422, 0.5618, 0.6841], ["Sr", 0.1065, 0.7453, 0.6289], ["Sr", 0.8486, 0.6994, 0.7234], ["Sr", 0.109, 0.4453, 0.5999], ["Ga", 0.8722, 0.0127, 0.9506], ["O", 0.8978, 0.8464, 0.7676], ["O", 0.2437, 0.1984, 0.7447], ["O", 0.5073, 0.5187, 0.839], ["O", 0.2416, 0.9196, 0.7633], ["Ga", 0.3208, 0.4908, 0.9538], ["O", 0.1702, 0.8555, 0.5833], ["O", 0.7584, 0.9756, 0.7361], ["O", 0.1631, 0.3329, 0.9631], ["Ga", 0.2492, 0.3643, 0.7538], ["O", 0.2194, 0.329, 0.5788], ["O", 0.585, 0.804, 0.8896], ["Sr", 0.0637, 0.3375, 0.9149]]}, "structure_after_r2scan": {"lattice_angstrom": [[9.567, 5.524, 0.0], [-9.567, 5.524, 0.0], [0.0, 0.0, 51.443]], "sites_fractional": [["Ga", 0.9894, 0.4811, 0.5438], ["Ga", 0.1656, 0.8333, 0.5473], ["Ga", 0.9827, 0.9915, 0.5463], ["Ga", 0.1798, 0.3319, 0.5451], ["Ga", 0.328, 0.6646, 0.549], ["Ga", 0.3333, 0.1659, 0.5481], ["Ga", 0.5128, 0.5263, 0.5449], ["Ga", 0.6578, 0.8232, 0.5453], ["Ga", 0.505, 0.0035, 0.5454], ["Ga", 0.6636, 0.3546, 0.5483], ["Ga", 0.8386, 0.6668, 0.5374], ["Ga", 0.8381, 0.1901, 0.5452], ["N", 0.1574, 0.6608, 0.5349], ["N", 0.3344, 0.0002, 0.5338], ["N", 0.1615, 0.1546, 0.534], ["N", 0.3387, 0.5076, 0.5329], ["N", 0.4947, 0.8313, 0.5335], ["N", 0.4932, 0.3416, 0.5345], ["N", 0.6787, 0.6738, 0.5293], ["N", 0.8206, 0.0056, 0.5344], ["N", 0.665, 0.1806, 0.5343], ["N", 0.8338, 0.4982, 0.5316], ["N", 0.0031, 0.836, 0.5325], ["N", 0.014, 0.3321, 0.5307], ["Ga", 0.1663, 0.6662, 0.4962], ["Ga", 0.3336, 0.0006, 0.4958], ["Ga", 0.1665, 0.1649, 0.4959], ["Ga", 0.3335, 0.5015, 0.4953], ["Ga", 0.4983, 0.8325, 0.4956], ["Ga", 0.4983, 0.3338, 0.496], ["Ga", 0.6662, 0.6672, 0.4926], ["Ga", 0.8312, 0.0011, 0.4958], ["Ga", 0.6659, 0.1684, 0.4958], ["Ga", 0.8329, 0.4974, 0.4937], ["Ga", 0.0032, 0.8362, 0.4943], ["Ga", 0.0023, 0.3326, 0.4939], ["N", 0.0, 0.5, 0.4825], ["N", 0.1667, 0.8333, 0.4825], ["N", 0.0, 0.0, 0.4825], ["N", 0.1667, 0.3333, 0.4825], ["N", 0.3333, 0.6667, 0.4825], ["N", 0.3333, 0.1667, 0.4825], ["N", 0.5, 0.5, 0.4825], ["N", 0.6667, 0.8333, 0.4825], ["N", 0.5, 0.0, 0.4825], ["N", 0.6667, 0.3333, 0.4825], ["N", 0.8333, 0.6667, 0.4825], ["N", 0.8333, 0.1667, 0.4825], ["Ga", 0.0, 0.5, 0.4444], ["Ga", 0.1667, 0.8333, 0.4444], ["Ga", 0.0, 0.0, 0.4444], ["Ga", 0.1667, 0.3333, 0.4444], ["Ga", 0.3333, 0.6667, 0.4444], ["Ga", 0.3333, 0.1667, 0.4444], ["Ga", 0.5, 0.5, 0.4444], ["Ga", 0.6667, 0.8333, 0.4444], ["Ga", 0.5, 0.0, 0.4444], ["Ga", 0.6667, 0.3333, 0.4444], ["Ga", 0.8333, 0.6667, 0.4444], ["Ga", 0.8333, 0.1667, 0.4444], ["N", 0.1667, 0.6667, 0.432], ["N", 0.3333, 1.0, 0.432], ["N", 0.1667, 0.1667, 0.432], ["N", 0.3333, 0.5, 0.432], ["N", 0.5, 0.8333, 0.432], ["N", 0.5, 0.3333, 0.432], ["N", 0.6667, 0.6667, 0.432], ["N", 0.8333, 1.0, 0.432], ["N", 0.6667, 0.1667, 0.432], ["N", 0.8333, 0.5, 0.432], ["N", 0.0, 0.8333, 0.432], ["N", 1.0, 0.3333, 0.432], ["Ga", 0.1667, 0.6667, 0.394], ["Ga", 0.3333, 1.0, 0.394], ["Ga", 0.1667, 0.1667, 0.394], ["Ga", 0.3333, 0.5, 0.394], ["Ga", 0.5, 0.8333, 0.394], ["Ga", 0.5, 0.3333, 0.394], ["Ga", 0.6667, 0.6667, 0.394], ["Ga", 0.8333, 1.0, 0.394], ["Ga", 0.6667, 0.1667, 0.394], ["Ga", 0.8333, 0.5, 0.394], ["Ga", 0.0, 0.8333, 0.394], ["Ga", 1.0, 0.3333, 0.394], ["N", 0.0, 0.5, 0.3815], ["N", 0.1667, 0.8333, 0.3815], ["N", 0.0, 0.0, 0.3815], ["N", 0.1667, 0.3333, 0.3815], ["N", 0.3333, 0.6667, 0.3815], ["N", 0.3333, 0.1667, 0.3815], ["N", 0.5, 0.5, 0.3815], ["N", 0.6667, 0.8333, 0.3815], ["N", 0.5, 0.0, 0.3815], ["N", 0.6667, 0.3333, 0.3815], ["N", 0.8333, 0.6667, 0.3815], ["N", 0.8333, 0.1667, 0.3815], ["Ga", 0.0, 0.5, 0.3435], ["Ga", 0.1667, 0.8333, 0.3435], ["Ga", 0.0, 0.0, 0.3435], ["Ga", 0.1667, 0.3333, 0.3435], ["Ga", 0.3333, 0.6667, 0.3435], ["Ga", 0.3333, 0.1667, 0.3435], ["Ga", 0.5, 0.5, 0.3435], ["Ga", 0.6667, 0.8333, 0.3435], ["Ga", 0.5, 0.0, 0.3435], ["Ga", 0.6667, 0.3333, 0.3435], ["Ga", 0.8333, 0.6667, 0.3435], ["Ga", 0.8333, 0.1667, 0.3435], ["N", 0.1667, 0.6667, 0.331], ["N", 0.3333, 1.0, 0.331], ["N", 0.1667, 0.1667, 0.331], ["N", 0.3333, 0.5, 0.331], ["N", 0.5, 0.8333, 0.331], ["N", 0.5, 0.3333, 0.331], ["N", 0.6667, 0.6667, 0.331], ["N", 0.8333, 1.0, 0.331], ["N", 0.6667, 0.1667, 0.331], ["N", 0.8333, 0.5, 0.331], ["N", 0.0, 0.8333, 0.331], ["N", 1.0, 0.3333, 0.331], ["H", 0.3333, 1.0, 0.3112], ["H", 0.1667, 0.1667, 0.3112], ["H", 0.3333, 0.5, 0.3112], ["H", 0.5, 0.8333, 0.3112], ["H", 0.6667, 0.6667, 0.3112], ["H", 0.6667, 0.1667, 0.3112], ["H", 0.8333, 0.5, 0.3112], ["H", 0.0, 0.8333, 0.3112], ["H", 1.0, 0.3333, 0.3112], ["Ga", 0.0086, 0.5187, 0.0003], ["Ga", 0.1513, 0.8128, 0.0017], ["Ga", 0.0027, 0.0022, 0.001], ["Ga", 0.161, 0.3293, 0.9989], ["Ga", 0.3392, 0.6669, 0.0019], ["Ga", 0.3289, 0.1618, 0.9986], ["Ga", 0.4973, 0.4956, 0.0006], ["Ga", 0.6758, 0.8386, 0.9983], ["Ga", 0.4961, 0.9917, 0.9947], ["Ga", 0.6654, 0.3325, 0.0004], ["Ga", 0.8358, 0.6657, 0.0056], ["Ga", 0.8319, 0.1672, 0.9984], ["N", 0.1765, 0.6664, 0.0155], ["N", 0.3254, 0.9896, 0.0098], ["N", 0.1681, 0.1684, 0.0128], ["N", 0.332, 0.4951, 0.0128], ["N", 0.5079, 0.8353, 0.0116], ["N", 0.4972, 0.3293, 0.0126], ["N", 0.6664, 0.6651, 0.0117], ["N", 0.8365, 0.0039, 0.0129], ["N", 0.661, 0.162, 0.0107], ["N", 0.8333, 0.4979, 0.0135], ["N", 0.9986, 0.8336, 0.014], ["N", 0.9978, 0.3403, 0.0107], ["Ga", 0.1681, 0.6664, 0.0521], ["Ga", 0.3335, 0.9989, 0.049], ["Ga", 0.1677, 0.1678, 0.0502], ["Ga", 0.3323, 0.4988, 0.0504], ["Ga", 0.5016, 0.835, 0.0495], ["Ga", 0.4991, 0.3324, 0.0503], ["Ga", 0.665, 0.667, 0.0506], ["Ga", 0.8334, 0.0007, 0.0502], ["Ga", 0.6653, 0.1647, 0.0492], ["Ga", 0.8332, 0.498, 0.0514], ["Ga", 0.0012, 0.8352, 0.0517], ["Ga", 0.9996, 0.334, 0.0494], ["N", 0.0, 0.5, 0.0629], ["N", 0.1667, 0.8333, 0.0629], ["N", 0.0, 0.0, 0.0629], ["N", 0.1667, 0.3333, 0.0629], ["N", 0.3333, 0.6667, 0.0629], ["N", 0.3333, 0.1667, 0.0629], ["N", 0.5, 0.5, 0.0629], ["N", 0.6667, 0.8333, 0.0629], ["N", 0.5, 0.0, 0.0629], ["N", 0.6667, 0.3333, 0.0629], ["N", 0.8333, 0.6667, 0.0629], ["N", 0.8333, 0.1667, 0.0629], ["Ga", 0.0, 0.5, 0.101], ["Ga", 0.1667, 0.8333, 0.101], ["Ga", 0.0, 0.0, 0.101], ["Ga", 0.1667, 0.3333, 0.101], ["Ga", 0.3333, 0.6667, 0.101], ["Ga", 0.3333, 0.1667, 0.101], ["Ga", 0.5, 0.5, 0.101], ["Ga", 0.6667, 0.8333, 0.101], ["Ga", 0.5, 0.0, 0.101], ["Ga", 0.6667, 0.3333, 0.101], ["Ga", 0.8333, 0.6667, 0.101], ["Ga", 0.8333, 0.1667, 0.101], ["N", 0.1667, 0.6667, 0.1134], ["N", 0.3333, 1.0, 0.1134], ["N", 0.1667, 0.1667, 0.1134], ["N", 0.3333, 0.5, 0.1134], ["N", 0.5, 0.8333, 0.1134], ["N", 0.5, 0.3333, 0.1134], ["N", 0.6667, 0.6667, 0.1134], ["N", 0.8333, 1.0, 0.1134], ["N", 0.6667, 0.1667, 0.1134], ["N", 0.8333, 0.5, 0.1134], ["N", 0.0, 0.8333, 0.1134], ["N", 1.0, 0.3333, 0.1134], ["Ga", 0.1667, 0.6667, 0.1515], ["Ga", 0.3333, 1.0, 0.1515], ["Ga", 0.1667, 0.1667, 0.1515], ["Ga", 0.3333, 0.5, 0.1515], ["Ga", 0.5, 0.8333, 0.1515], ["Ga", 0.5, 0.3333, 0.1515], ["Ga", 0.6667, 0.6667, 0.1515], ["Ga", 0.8333, 1.0, 0.1515], ["Ga", 0.6667, 0.1667, 0.1515], ["Ga", 0.8333, 0.5, 0.1515], ["Ga", 0.0, 0.8333, 0.1515], ["Ga", 1.0, 0.3333, 0.1515], ["N", 0.0, 0.5, 0.1639], ["N", 0.1667, 0.8333, 0.1639], ["N", 0.0, 0.0, 0.1639], ["N", 0.1667, 0.3333, 0.1639], ["N", 0.3333, 0.6667, 0.1639], ["N", 0.3333, 0.1667, 0.1639], ["N", 0.5, 0.5, 0.1639], ["N", 0.6667, 0.8333, 0.1639], ["N", 0.5, 0.0, 0.1639], ["N", 0.6667, 0.3333, 0.1639], ["N", 0.8333, 0.6667, 0.1639], ["N", 0.8333, 0.1667, 0.1639], ["Ga", 0.0, 0.5, 0.2019], ["Ga", 0.1667, 0.8333, 0.2019], ["Ga", 0.0, 0.0, 0.2019], ["Ga", 0.1667, 0.3333, 0.2019], ["Ga", 0.3333, 0.6667, 0.2019], ["Ga", 0.3333, 0.1667, 0.2019], ["Ga", 0.5, 0.5, 0.2019], ["Ga", 0.6667, 0.8333, 0.2019], ["Ga", 0.5, 0.0, 0.2019], ["Ga", 0.6667, 0.3333, 0.2019], ["Ga", 0.8333, 0.6667, 0.2019], ["Ga", 0.8333, 0.1667, 0.2019], ["N", 0.1667, 0.6667, 0.2144], ["N", 0.3333, 1.0, 0.2144], ["N", 0.1667, 0.1667, 0.2144], ["N", 0.3333, 0.5, 0.2144], ["N", 0.5, 0.8333, 0.2144], ["N", 0.5, 0.3333, 0.2144], ["N", 0.6667, 0.6667, 0.2144], ["N", 0.8333, 1.0, 0.2144], ["N", 0.6667, 0.1667, 0.2144], ["N", 0.8333, 0.5, 0.2144], ["N", 0.0, 0.8333, 0.2144], ["N", 1.0, 0.3333, 0.2144], ["H", 0.3333, 1.0, 0.2342], ["H", 0.1667, 0.1667, 0.2342], ["H", 0.3333, 0.5, 0.2342], ["H", 0.5, 0.8333, 0.2342], ["H", 0.6667, 0.6667, 0.2342], ["H", 0.6667, 0.1667, 0.2342], ["H", 0.8333, 0.5, 0.2342], ["H", 0.0, 0.8333, 0.2342], ["H", 1.0, 0.3333, 0.2342], ["Ga", 0.4981, 0.3337, 0.9513], ["Ga", 0.6645, 0.5658, 0.8408], ["O", 0.5768, 0.155, 0.884], ["O", 0.4023, 0.7271, 0.7005], ["O", 0.3099, 0.9716, 0.9035], ["O", 0.0086, 0.9178, 0.6992], ["O", 0.5869, 0.2294, 0.7744], ["O", 0.9583, 0.4987, 0.6286], ["Sr", 0.7567, 0.4006, 0.8763], ["O", 0.0441, 0.3351, 0.745], ["Sr", 0.4631, 0.9136, 0.8679], ["Sr", 0.673, 0.1859, 0.9327], ["O", 0.3201, 0.5347, 0.9197], ["O", 0.8788, 0.3988, 0.9163], ["O", 0.2604, 0.3861, 0.786], ["O", 0.6355, 0.8405, 0.7907], ["O", 0.9236, 0.0562, 0.9167], ["O", 0.6698, 0.3679, 0.9654], ["O", 0.5719, 0.6852, 0.5727], ["Sr", 0.4524, 0.3481, 0.8039], ["O", 0.3642, 0.3422, 0.6478], ["Ga", 0.1256, 0.7318, 0.7623], ["O", 0.7118, 0.6016, 0.8755], ["O", 0.5924, 0.0194, 0.8264], ["Sr", 0.9921, 0.1271, 0.7135], ["O", 0.9088, 0.7817, 0.6434], ["Sr", 0.3924, 0.1357, 0.6562], ["O", 0.7152, 0.8447, 0.9632], ["O", 0.716, 0.4454, 0.7053], ["Sr", 0.5339, 0.6957, 0.7398], ["Sr", 0.4191, 0.5011, 0.8804], ["O", 0.351, 0.154, 0.5847], ["O", 0.2955, 0.6488, 0.584], ["O", 0.0668, 0.2633, 0.6291], ["Sr", 0.4112, 0.0167, 0.7962], ["O", 0.037, 0.6652, 0.9745], ["Ga", 0.3482, 0.9874, 0.5945], ["O", 0.6566, 0.5724, 0.763], ["Sr", 0.91, 0.278, 0.6613], ["Sr", 0.2453, 0.7925, 0.9406], ["O", 0.3622, 0.4635, 0.7298], ["O", 0.5411, 0.319, 0.9182], ["O", 0.2206, 0.6379, 0.8254], ["O", 0.4817, 0.9658, 0.9596], ["Sr", 0.1781, 0.5674, 0.7199], ["O", 0.1672, 0.7004, 0.8748], ["O", 0.6676, 0.4546, 0.5791], ["Ga", 0.1306, 0.8332, 0.8888], ["O", 0.7537, 0.1886, 0.6991], ["O", 0.8703, 0.0097, 0.8388], ["O", 0.1352, 0.3345, 0.6832], ["Sr", 0.03, 0.717, 0.8311], ["O", 0.8285, 0.1487, 0.9631], ["Sr", 0.1056, 0.055, 0.7842], ["Sr", 0.7073, 0.5745, 0.6646], ["O", 0.2792, 0.1167, 0.8165], ["Sr", 0.6426, 0.9138, 0.6912], ["Ga", 0.8089, 0.6752, 0.7839], ["Ga", 0.6493, 0.2711, 0.6906], ["O", 0.3291, 0.6527, 0.9665], ["O", 0.1413, 0.0683, 0.6513], ["Ga", 0.7343, 0.987, 0.8168], ["O", 0.2963, 0.2202, 0.8881], ["O", 0.9441, 0.4571, 0.8408], ["O", 0.6518, 0.2911, 0.6538], ["Sr", 0.4114, 0.6463, 0.804], ["Sr", 0.0782, 0.4527, 0.7919], ["O", 0.4616, 0.1643, 0.7013], ["Sr", 0.1509, 0.0612, 0.9276], ["Sr", 0.2274, 0.9805, 0.7221], ["O", 0.4808, 0.4871, 0.9637], ["O", 0.0097, 0.9975, 0.9661], ["Sr", 0.7693, 0.2095, 0.7465], ["O", 0.1625, 0.4052, 0.8688], ["O", 0.5721, 0.6435, 0.6301], ["Sr", 0.5303, 0.7755, 0.9332], ["Ga", 0.4264, 0.1685, 0.8944], ["O", 0.8044, 0.6919, 0.8191], ["Sr", 0.7377, 0.2742, 0.8154], ["Ga", 0.964, 0.936, 0.6655], ["Sr", 0.7717, 0.7229, 0.6024], ["O", 0.5102, 0.9981, 0.5813], ["O", 0.9189, 0.936, 0.5793], ["Ga", 0.7825, 0.9445, 0.7684], ["O", 0.3431, 0.1759, 0.9631], ["O", 0.8858, 0.339, 0.572], ["Ga", 0.1743, 0.2542, 0.6555], ["O", 0.9595, 0.6332, 0.7822], ["O", 0.0826, 0.7172, 0.7273], ["Sr", 0.8083, 0.8616, 0.8775], ["O", 0.0445, 0.7929, 0.9209], ["Sr", 0.11, 0.1032, 0.6038], ["O", 0.0539, 0.8965, 0.8654], ["O", 0.3495, 0.9336, 0.6281], ["Sr", 0.8588, 0.5757, 0.9364], ["O", 0.2398, 0.6525, 0.7661], ["O", 0.8398, 0.1132, 0.7873], ["Sr", 0.521, 0.3527, 0.7376], ["Sr", 0.4341, 0.431, 0.6048], ["Sr", 0.1365, 0.1378, 0.8515], ["Ga", 0.1265, 0.5349, 0.8548], ["Sr", 0.4879, 0.7946, 0.6091], ["O", 0.6356, 0.3878, 0.8342], ["Sr", 0.7412, 0.3371, 0.6099], ["O", 0.8657, 0.0299, 0.668], ["O", 0.6496, 0.6829, 0.6984], ["Sr", 0.4045, 0.5317, 0.6827], ["Sr", 0.0976, 0.747, 0.6296], ["Sr", 0.8524, 0.6972, 0.724], ["Sr", 0.0981, 0.44, 0.6007], ["Ga", 0.8679, 0.0142, 0.9505], ["O", 0.8874, 0.8551, 0.7671], ["O", 0.1944, 0.1678, 0.7428], ["O", 0.4896, 0.54, 0.8339], ["O", 0.2126, 0.9198, 0.7689], ["Ga", 0.3144, 0.4889, 0.9529], ["O", 0.1674, 0.8544, 0.583], ["O", 0.7394, 0.9715, 0.7355], ["O", 0.1592, 0.3322, 0.9631], ["Ga", 0.2176, 0.3427, 0.7511], ["O", 0.2128, 0.3274, 0.5794], ["O", 0.5692, 0.8053, 0.8893], ["Sr", 0.0562, 0.3384, 0.9122]]}, "definitions": "The barrier for holes is the channel's valence edge less the insulator's, and that for electrons is the insulator's conduction edge less the channel's. By our own rule, the glass's valence edge passes over one filled level for every 20 anions, which in oxides usually puts it 0.2 to 0.7 eV under the highest, and with nitrogen can put it further. Its conduction edge passes over up to as many empty levels that are spread over fewer than ten atoms.", "run_times": ["r²SCAN and HSE06 on the channel's crystal (4 atoms): 11 s on 16 vCPUs (Intel Xeon).", "melt, quench and vibrations of the glass with PET-MAD, 6 runs (101 atoms): 929 to 975 s each on 4 vCPUs (Intel Xeon).", "r²SCAN relaxation of the glass in the DFT code, 6 runs (101 atoms): 271 to 948 s each on 16 vCPUs (Intel Xeon).", "levels of the glass in the DFT code, once with HSE06 and twice with dielectric-dependent PBE0, 6 runs (101 atoms): 390 to 1,043 s each on 16 vCPUs (Intel Xeon).", "melt and quench of the insulator on the channel with PET-MAD, 10 runs (291 atoms): 673 to 2,054 s each on 16 vCPUs (AMD EPYC, Intel Xeon).", "r²SCAN relaxation of the stack in the DFT code, 10 runs (381 atoms): 412 to 1,429 s each on 16 vCPUs (AMD EPYC, Intel Xeon)."]}